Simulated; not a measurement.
{"formula": "Ca3Ge(SO4)2(OH)6·3H2O", "space_group": "P6_3/mmc", "property": "spin–orbit splittings at the band edges", "method": {"name": "r²SCAN with spin–orbit coupling", "program": "dft", "known_error": "In our tests on 11 semiconductors with no atom heavier than tellurium, r²SCAN's split-off energies were typically 5% under the measured ones (in Carrier and Wei, arXiv:cond-mat/0403409), while its gaps are usually too narrow, and its spin splittings have had only one test against measurement (Sakano et al., arXiv:1205.3005)."}, "notes": ["The bands, and so the gap, were made self-consistent with spin–orbit coupling, with no atom moved.", "The crystal has an inversion, which with time reversal keeps every level twofold, so no band's spins are split.", "The remaining notes are on the crystal's structure and ground state.", "The gap in r²SCAN is typically 20 to 30% too narrow, by our tests."], "structure": {"cell": {"a": 8.486, "c": 10.824}, "sites": [["Ca", "6h", 0.1517, 0.3034, 0.25], ["Ge", "2a", 0, 0, 0], ["H", "12k", 0.156, 0.312, 0.5598], ["H", "12k", 0.4492, 0.8984, 0.6809], ["S", "4f", "1/3", "2/3", 0.0254], ["O", "4f", "1/3", "2/3", 0.6118], ["O", "6h", 0.508, 0.016, 0.25], ["O", "12k", 0.101, 0.202, 0.6099], ["O", "12k", 0.2382, 0.4764, 0.0685]], "relaxed_in": "r²SCAN", "starting_structure": "a measured one from the Crystallography Open Database"}, "values": {"r²SCAN_gap_without_the_coupling_eV": 5.54, "r²SCAN_gap_with_the_coupling_eV": 5.54, "valence_top_at": "Γ", "conduction_bottom_at": "Γ", "valence_spin_splitting_meV": 0, "valence_spin_splitting_coefficient_α_eV_Å": 0, "conduction_spin_splitting_meV": 0, "conduction_spin_splitting_coefficient_α_eV_Å": 0}, "ground_state": {"method": "r²SCAN", "program": "dft", "energy_above_hull_meV_per_atom": 0, "magnetic_order": "none"}, "notes_on_the_results": {"notes": ["Without the coupling, neither edge is a threefold level that lies clear of the other bands, so no split-off energy is given."]}, "run_times": {"this_property": ["r²SCAN+SOC single point with band energies (70 atoms, 3×3×3 k-mesh, with a search for the band edges over many further k-points): 36 s on 16 vCPUs (AMD EPYC)."]}}